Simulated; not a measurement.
{"formula": "Ge3N4", "space_group": "P6_3/m", "property": "core-level binding energy in X-ray photoemission", "of": {"line": "N 1s"}, "method": {"name": "HSE06 without the valence electrons' spin–orbit coupling, with a core electron taken out of one atom in a supercell of 56 atoms, and the valence electrons relaxed (ΔSCF)", "program": "dft", "known_error": "In our tests without moments, this calculation in HSE06 missed 25 measured lines of B to Ti by 0.45 eV on average, mostly on the low side."}, "notes": ["The hole leaves the supercell charged. The DFT code adds 0.48 eV for its periodic images, with the electrons' permittivity of 4.7 to 4.9 that it gives in r²SCAN.", "Counted from the valence band's top, an energy tells as much of that top as of the atom's charge, and a spectrum that is counted from the Fermi level would lie higher.", "The sites of N are numbered as the structure lists them, and a value without a site is the mean over its atoms.", "The energies are the calculation's own, with no measured line to set their scale. In the supercell, the DFT code's search for a lower state of the electrons was off. Satellites, vibrations and surfaces are left out.", "The remaining notes are on the crystal's structure and ground state.", "The gap in r²SCAN is typically 20 to 30% too narrow, by our tests."], "values": {"binding_energy_from_the_valence_band_top_eV": 395.21, "binding_energy_from_the_valence_band_top_by_site_eV": {"N1": 394.94, "N2": 395.3}, "counted_from": "the valence band's top"}, "structure": {"cell": {"a": 8.044, "c": 3.08}, "sites": [["Ge", "6h", 0.1714, 0.4063, 0.25], ["N", "2c", "1/3", "2/3", 0.25], ["N", "6h", 0.3306, 0.3028, 0.25]], "relaxed_in": "r²SCAN", "starting_structure": "a calculated one from the Materials Project"}, "ground_state": {"method": "r²SCAN", "program": "dft", "energy_above_hull_meV_per_atom": 0, "magnetic_order": "none"}, "notes_on_the_results": {"notes": ["The same calculation in plain r²SCAN gives a mean of 396.33 eV. Part of that difference is the core's own, and alike in all of the element's crystals."]}, "run_times": {"this_property": ["HSE06 single point (14 atoms, 24 k-points): 10 s on 16 vCPUs (AMD EPYC).", "r²SCAN DFPT permittivity and Born charges with their ground state (14 atoms, 160 k-points, 160-point k-mesh for the density and further k-points of its own for the field's response): 12 s on 16 vCPUs (AMD EPYC).", "pydefect, image-charge correction: 1 s on 4 vCPUs (AMD EPYC).", "HSE06 ΔSCF core-level binding energy from a ground state and a spin-polarised core-hole run, 2 runs (56 atoms, 6 k-points): 14 to 16 min each on 16 vCPUs (AMD EPYC).", "r²SCAN single point (14 atoms, 24 k-points): 6 s on 4 vCPUs (AMD EPYC).", "r²SCAN ΔSCF core-level binding energy from a ground state and a spin-polarised core-hole run, 2 runs (56 atoms, 6 k-points): 33 to 47 s each on 16 vCPUs (AMD EPYC).", "Together these used 8.3 vCPU-hours."]}}